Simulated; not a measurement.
{"formula": "C14H20BN", "space_group": "P2_1/m", "property": "Bader charges", "method": {"name": "r²SCAN+rVV10, with Bader's analysis of the density", "program": "our DFT code", "known_error": "In our tests on over 100 crystals, our DFT code's and VASP's mean charges of an element differed by 0.01 e in the median, and by about 0.3 e at most, in perchlorates, where our DFT code's match a calculation with all the electrons."}, "notes": ["Sites are numbered by element in the order of the structure's list, and are given only where an element's atoms differ by 0.05 e or more.", "A Bader charge is not an oxidation state: in a salt it's usually smaller, and in an alloy it also counts how the atoms share the space.", "Our own script averages the atoms' charges, and gives any maximum of the density on a bond between two like atoms of a non-metal or metalloid to those atoms.", "The remaining notes are on the crystal's structure and ground state.", "In a crystal of molecules, the gap in r²SCAN+rVV10 was typically 35 to 45% narrower than by G₀W₀ in our tests."], "structure": {"cell": {"a": 8.299, "b": 6.69, "c": 10.385, "beta": 104.61}, "sites": [["C", "2e", 0.0133, 0.25, 0.0852], ["C", "2e", 0.0827, 0.25, 0.9773], ["C", "2e", 0.4769, 0.25, 0.3151], ["C", "2e", 0.7462, 0.25, 0.9474], ["C", "2e", 0.8074, 0.25, 0.8353], ["C", "2e", 0.8341, 0.25, 0.4519], ["C", "2e", 0.917, 0.25, 0.3354], ["C", "2e", 0.9785, 0.25, 0.85], ["C", "4f", 0.2744, 0.563, 0.5542], ["C", "4f", 0.3467, 0.5535, 0.8048], ["C", "4f", 0.4168, 0.5615, 0.6813], ["H", "2e", 0.029, 0.25, 0.7634], ["H", "2e", 0.0893, 0.25, 0.1863], ["H", "2e", 0.217, 0.25, 0.994], ["H", "2e", 0.3749, 0.25, 0.2241], ["H", "2e", 0.4201, 0.25, 0.3997], ["H", "2e", 0.614, 0.25, 0.9409], ["H", "2e", 0.7217, 0.25, 0.7377], ["H", "2e", 0.9299, 0.25, 0.547], ["H", "4f", 0.0011, 0.6183, 0.6549], ["H", "4f", 0.198, 0.0716, 0.5505], ["H", "4f", 0.2779, 0.087, 0.8032], ["H", "4f", 0.3265, 0.5577, 0.467], ["H", "4f", 0.4509, 0.5494, 0.8946], ["H", "4f", 0.4944, 0.0706, 0.678], ["B", "2e", 0.7703, 0.25, 0.199], ["N", "2e", 0.8478, 0.25, 0.071]], "relaxed_in": "r²SCAN+rVV10", "starting_structure": "a measured one from the Crystallography Open Database"}, "values": {"mean_charges_e": {"C": -0.03, "H": 0.0, "B": 2.01, "N": -1.47}, "charges_of_unlike_sites_e": {"C1": 0.5, "C2": 0.0, "C3": 0.01, "C4": 0.49, "C5": 0.0, "C6": 0.06, "C7": -0.56, "C8": -0.02, "C9": 0.01, "C10": -0.53, "C11": 0.06, "H1": 0.09, "H2": 0.11, "H3": 0.08, "H4": -0.04, "H5": -0.01, "H6": 0.11, "H7": 0.08, "H8": -0.05, "H9": -0.05, "H10": -0.01, "H11": -0.05, "H12": -0.03, "H13": -0.06, "H14": -0.04}, "mean_basin_volumes_Å3": {"C": 9.2, "H": 6.8, "B": 2.2, "N": 11.7}}, "ground_state": {"method": "r²SCAN+rVV10", "program": "our DFT code", "energy_above_hull_meV_per_atom": 148, "magnetic_order": "none"}, "notes_on_the_results": {"notes": ["The remaining notes are on the crystal's structure and ground state.", "Its volume ends 5% smaller than in the measured structure from which it began. The calculation leaves out thermal and zero-point expansion."]}, "run_times": {"this_property": ["Our DFT code, r²SCAN+rVV10 single point with Bader charges (72 atoms, 72 k-points): 30 s on 16 vCPUs (AMD EPYC)."]}}